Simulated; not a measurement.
{"formula": "AcSF", "space_group": "P4/nmm", "property": "doping limits", "method": {"name": "r²SCAN supercells of the charged native defects, at one k-point, corrected for their size, and set against HSE06's band edges", "program": "VASP 6.6.1, with our DFT code for the band edges and the permittivity, and pydefect 0.10.1 for the correction", "known_error": "Where two crystals' limits differed by 0.75 eV or more, the one with the lower value had reached the higher measured carrier density in 26 of 26 p-type pairs, mostly against three oxides, and 36 of 47 n-type ones, and in wide gaps the limits can be too hopeful by 0.7 eV or more."}, "notes": ["The limits are from vacancies of Ac, S and F; interstitial Ac, S and F; the antisites F on S, F on Ac, S on Ac, Ac on F, Ac on S and S on F. Net charges are in brackets, with any spin. With its electrons paired, each is taken at its usual charges, or, if it has none, at growing charges of both signs, up to one that is too great for it, and beyond 4 only as far as its ions' full charges lead. Unpaired electrons are tried where one of those states has a level for them. A listed state needn't be the defect's stable one anywhere in the gap, and at a high charge may include carriers that the host traps beside it. The supercell has 48 atoms, and its images lie 11.0 Å apart. There, at one mean-value k-point, away from Γ, VASP relaxed 66 defect structures with PBEsol, and then, with r²SCAN, each defect's best at each charge that it held. A relaxation stops, often at its first step in the second functional, once it is predicted to gain under 4 meV more in the first or 8 meV in the second, and that gain is counted. One that runs out of steps may have up to 50 meV left. The size correction (after Kumagai and Oba) uses a static permittivity of 15.4 to 15.9 by axis.", "A limit is the Fermi level at which the first of these native defects costs nothing, and says nothing of whether a dopant dissolves or is shallow. The growth may be as rich in F as the element is at 0 K, and isn't limited by the hot gas.", "The remaining notes are on the crystal's structure and ground state.", "The gap in r²SCAN is typically 20 to 30% too narrow, by our tests."], "structure": {"origin_choice": 2, "cell": {"a": 4.218, "c": 7.1}, "sites": [["Ac", "2c", 0.25, 0.25, 0.2299], ["S", "2c", 0.25, 0.25, 0.6566], ["F", "2a", 0.75, 0.25, 0]], "relaxed_in": "r²SCAN", "starting_structure": "a guess, made by putting other elements into another crystal's structure, and relaxing or resizing it with learned potentials"}, "values": {"host_band_gap_eV": 2.92, "p_type_limit_above_valence_band_eV": null, "n_type_limit_below_conduction_band_eV": -1.27, "growth_for_these_limits": "the best for each doping"}, "ground_state": {"method": "r²SCAN", "program": "our DFT code", "energy_above_hull_meV_per_atom": 0, "magnetic_order": "none"}, "notes_on_the_results": {"notes": ["Aligned by the mean electrostatic potential, HSE06's valence-band top lies 0.46 eV below r²SCAN's, and its conduction-band bottom 0.05 eV above r²SCAN's, whose gap is 2.41 eV with the supercell's settings. These values leave out spin–orbit coupling, which narrows the ground state's gap by 0.07 eV. HSE06 can make a gap this wide too narrow, and both limits too hopeful. In our tests the limits were up to 0.7 eV too hopeful in main-group oxides and nitrides, and the gaps fell shortest in salts, while those of titanates and a tantalate were about right. The chemical potentials are bounded by the crystal's competing phases, calculated in our DFT code with r²SCAN at 0 K. Any lower form of its own formula is ignored.", "p-type limit: not settled, since the whole cell rearranged around F on Ac (4+), which might pin first. The structures that did settle put it at 0.33 eV or more, counted from the valence-band top into the gap. With the Fermi level at that value, the S vacancy (2+) and F on S (+) cost nothing. This is with chemical potentials, counted from the elements at 0 K, of −6.59 eV for Ac, 0.00 eV for S and −3.95 eV for F, in equilibrium with elemental S.", "In that growth, with the Fermi level at the valence-band top, the formation energies, in the order in which the donors would pin it, are −0.67 eV for the S vacancy (2+), −0.33 eV for F on S (+), −0.26 eV for the F vacancy (+), 0.15 eV for S on Ac (3+), 0.22 eV for interstitial F (2+, spin 1/2), 2.43 eV for Ac on S (6+, spin 1/2), 2.04 eV for Ac on S (5+), 0.85 eV for S on Ac (2+, spin 1/2), 0.52 eV for interstitial F (+), 3.58 eV for Ac on F (4+), 4.36 eV for Ac on S (4+, spin 1/2), 1.24 eV for S on Ac (+), 5.11 eV for interstitial Ac (4+, spin 1/2), 5.20 eV for interstitial Ac (3+), 6.34 eV for Ac on F (3+, spin 1/2), 6.73 eV for Ac on S (3+) and 9.12 eV for Ac on F (2+). Where a defect costs more at a greater charge, by these energies it never takes that charge with the Fermi level in the gap. For F on Ac (2+) there is only a rough estimate from PBEsol, by which it would pin the Fermi level later. Around the S vacancy (2+), its 5 nearest Ac (at first 3.03 to 3.09 Å away) move about 0.15 Å outwards, and its 4 nearest F (at first 3.22 Å away) move about 0.3 Å inwards.", "n-type limit: −1.27 eV, counted from the conduction-band bottom into the gap, and so inside the band. Only with the Fermi level there would the F vacancy (−) and the Ac vacancy (3−) cost nothing. This is in the growth that favours n-type doping most, with chemical potentials, counted from the elements at 0 K, of −1.08 eV for Ac, −3.69 eV for S and −5.77 eV for F, in equilibrium with solid Ac₂SF₄ from Alexandria. The limit depends on how stable solid Ac₂SF₄ really is, for which only a predicted structure was used.", "In that growth, with the Fermi level at the conduction-band bottom, the formation energies, in the order in which the acceptors would pin it, are 1.27 eV for the F vacancy (−), 3.80 eV for the Ac vacancy (3−), 7.34 eV for F on Ac (4−), 2.03 eV for S on F (−), 10.75 eV for S on Ac (5−), 9.96 eV for S on Ac (4−, spin 1/2), 2.51 eV for interstitial F (−), 5.63 eV for the Ac vacancy (2−, spin 1/2), 8.51 eV for F on Ac (3−, spin 1/2), 8.58 eV for S on Ac (3−), 6.35 eV for interstitial S (2−), 8.73 eV for F on Ac (2−), 9.54 eV for S on Ac (2−, spin 1/2), 6.69 eV for interstitial S (−, spin 1/2) and 10.01 eV for S on Ac (−). Where a defect costs more at a greater charge, by these energies it never takes that charge with the Fermi level in the gap. Around the F vacancy (−), its 4 nearest Ac (at first 2.67 Å away) move by under 0.05 Å on average, its 4 nearest F (at first 2.98 Å away) move about 0.05 Å outwards, and its 4 nearest S (at first 3.22 Å away) move about 0.05 Å inwards.", "The S vacancy (3+) is left out, since it doesn't hold that charge here, and takes electrons from the valence band or from distant atoms. Ac on S (+), the S vacancy (2−), the S vacancy (−), Ac on F (2−), Ac on F (−) and Ac on S (−) are left out, since each doesn't hold that charge here, and gives electrons to the conduction band or to distant atoms. Whether a defect holds a charge was tested only in PBEsol or r²SCAN, so a state that is left out might be held with the Fermi level between r²SCAN's band edge and HSE06's. The n-type limit lies beyond r²SCAN's own band edge, so such a state could pin the Fermi level sooner. A hole or an electron in a wide orbital that is made of a band's own states is taken to move with that band's edge from r²SCAN to HSE06. The formation energies above include that change, which is 0.10 eV for Ac on F (2+), 0.05 eV for Ac on F (3+, spin 1/2) and 0.10 eV for the F vacancy (−). Far inside a band, a charge state that wasn't calculated can form first. So may one that the defect doesn't hold at the band's edge. Such a limit can therefore be too hopeful, by up to about 1 eV."]}, "run_times": {"this_property": ["Our DFT code, r²SCAN single point (6 atoms, 64 k-points): 4 s on 4 vCPUs (Intel Xeon).", "Our DFT code, HSE06 single point with band energies (6 atoms, 64 k-points, bands at 1 k-point): 24 s on 16 vCPUs (AMD EPYC).", "Our DFT code, r²SCAN single point with band energies (6 atoms, 144 k-points, bands at 4 k-points): 7 s on 4 vCPUs (Intel Xeon).", "Our DFT code, r²SCAN DFPT Γ-point phonons, permittivity and Born charges with their ground state (6 atoms, 128 k-points, 128-point k-mesh for the field's response in a reduced basis, 864-point k-mesh for the sum of the electric susceptibility): 65 s on 16 vCPUs (Intel Xeon).", "pydefect, finite-size charge corrections, 98 runs: 1 to 4 s each on 4 vCPUs, summing to 4.0 min.", "Our DFT code, r²SCAN DFPT permittivity and Born charges with their ground state (6 atoms, 128 k-points, 128-point k-mesh for the field's response in a reduced basis, 864-point k-mesh for the sum of the electric susceptibility): 3.6 min on 4 vCPUs (Intel Xeon).", "Our DFT code, RPA@r²SCAN dielectric matrix at one q-point with its ground state (6 atoms, 4 k-points, 1,134 empty bands, 150 eV screening cutoff): 17 s on 16 vCPUs (Intel Xeon).", "Our DFT code, DD-RSH-CAM single point (6 atoms, 64 k-points): 13 s on 16 vCPUs (AMD EPYC).", "Our DFT code, DD-RSH-CAM's screened stand-in single point with band energies (6 atoms, 64 k-points, bands at 1 k-point): 58 s on 16 vCPUs (Intel Xeon).", "Its runs, timed or not, include those on the perfect crystal, and any on an element, but not those behind its hull of competing phases."]}}